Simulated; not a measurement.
{"formula": "CaPtIn", "space_group": "P-62m", "property": "optical response and colour of a metal", "method": {"name": "r²SCAN", "program": "dft", "known_error": "In our tests on 21 metals, its reflectance near 633 nm missed the measured one by 4 percentage points in the median, but by 19 to 28 in copper, TiN and AuAl₂, and in an earlier test by 38 in VN."}, "notes": ["The spectrum is that of independent particles, without local fields or spin–orbit coupling. The free electrons' damping isn't calculated, but taken as 0.1 eV. The transitions between bands are smeared by 0.1 eV, and their lifetimes, which would smooth peaks and dips, are left out.", "A reflectance is a flat surface's at normal incidence, and the colour is that of its mirror reflection in daylight. They and ε are means over polarisations. The film is free-standing and has that mean ε, and the sunlight is AM1.5G. The sphere is far smaller than the wavelength, and a value for a range is a mean over photon energy. The dip is the lowest clear local minimum from 390 to 750 nm, and its place is only rough.", "The lowest plasmon is taken as the first energy at which ε₁ rises through zero with an ε₂ under 2, or under 5 if that zero is sharp. The strongest peak of energy loss can lie far higher. Over 8 eV ε₁ often grazes zero, so the plasmon can be many eV wide, and another zero could have counted. Its energy hasn't been tested against measurement."], "values": {"unscreened_plasma_energy_of_free_electrons_eV": 3.94, "least_unscreened_plasma_energy_over_polarisations_eV": 3.83, "polarisation_of_plasmon_and_onset": "none, as they are those of the mean ε", "lowest_plasmon_eV": 10.95, "interband_onset_eV": null, "reflectance_percent": {"450 nm": 43, "550 nm": 60, "633 nm": 63, "650 nm": 65}, "permittivity_at_633_nm": {"ε1": -9.9, "ε2": 14}, "dip_in_reflectance": {"wavelength_nm": 430, "reflectance_percent": 40}, "interband_ε2": {"0.5 eV": 77, "0.75 eV": 56, "1 eV": 33, "1.25 eV": 21, "1.5 eV": 20, "2 eV": 13, "3 eV": 11, "5 eV": 5.0}, "plasmonic_quality_−ε1/ε2_at_633_nm": 0.72, "colour_CIELAB": {"L*": 81, "a*": -2, "b*": 14, "C*": 15}, "sunlight_absorbed_by_an_opaque_piece_percent": 38, "daylight_through_a_10_nm_film_percent": 37, "width_of_hyperbolic_range_eV": 0.0, "absorption_of_a_small_sphere_in_water_um2_per_um3": {"400 to 700 nm": 24, "700 to 1350 nm": 5.8}, "mean_interband_ε2_from_800_to_2500_nm": 38}, "structure": {"cell": {"a": 7.477, "c": 4.137}, "sites": [["Ca", "3f", 0.408, 0, 0], ["Pt", "1a", 0, 0, 0], ["Pt", "2d", "1/3", "2/3", 0.5], ["In", "3g", 0.7448, 0, 0.5]], "relaxed_in": "r²SCAN", "starting_structure": "a calculated one from the Alexandria database"}, "ground_state": {"method": "r²SCAN", "program": "dft", "energy_above_hull_meV_per_atom": 15, "magnetic_order": "none"}, "notes_on_the_results": {"notes": ["The free electrons' plasma energy is 3.94 eV (3.8 across c and 4.2 along c). The mean ε₁ first rises through zero at 2.79 eV, but with an ε₂ of 7.9 that is too damped to count as a plasmon. The lowest zero that is sharp, or has little loss, is the plasmon at 10.95 eV.", "Up to 8 eV, the mean ε₂ of the transitions between bands has a local peak of 11 at 3.1 eV. It is already over 1 at 0.3 eV, the lowest energy that is looked at, so no onset is given. A clear window, in which it stays under 1 just above the plasmon, is looked for only where the plasmon lies under 5 eV.", "At 633 nm, by axis, ε is −14 + 16i across c and −2.3 + 10i along c. Depending on the polarisation, it reflects 71% across c and 48% along c, a contrast of 23 points.", "Between 0.5 and 5 eV, a small sphere of it in water absorbs with its most prominent peak at 2.72 eV, where its cross-section for each volume is 36 μm² per μm³ and ε is −2.9 + 6.8i for the polarisation that absorbs most. By 5 eV that cross-section has risen further, to 95. The sphere's plasmon needs ε₁ near −3.5 and a small ε₂.", "From 6.72 eV to 7.15 eV, ε₁ is negative for one polarisation and positive for another, and that is the widest of several such stretches. But to count as hyperbolic it has to be larger in size than ε₂ in both, and no such range is 0.05 eV wide. Within that stretch it comes nearest at 7.00 eV, where ε is −0.72 + 3.5i across c and 0.44 + 3.9i along c.", "The remaining notes are on the crystal's structure and ground state.", "The crystal lies 15 meV per atom above another structure of this formula, a measured one (COD 1527282) in space group Pnma."]}, "run_times": {"this_property": ["r²SCAN single point with independent-particle optics (9 atoms, 396 k-points, 150 bands, k·p interpolation between the k-points): 2.0 min on 4 vCPUs (AMD EPYC)."]}}